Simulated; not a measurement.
{"formula": "V2Pd9Zn", "space_group": "P4/mmm", "property": "magnetocrystalline anisotropy and orbital moments", "method": {"name": "r²SCAN with spin–orbit coupling, in the projected form, by second variation, summed by tetrahedra", "program": "dft", "known_error": "On 20 ferromagnetic metals in our tests, given their measured structures and orders, it had the measured easy direction for 16 and the anisotropy constant within a factor of two for 10, but another order can reverse its sign. r²SCAN has no unique form for spins that can tilt. On 60 random magnets with small cells, in the DFT code but with smearing, older PAW data and coarser k-meshes, the spin–orbit part in its multicollinear form, which we trust less, differed from the projected form's by a median of 21%, and had the other sign for 6. In the projected form, second variation came within 10% of self-consistent runs for 56 of the 58 of those that had both."}, "notes": ["The anisotropy is for 0 K, and includes the dipolar energy. We haven't tested the orbital moments against measurements.", "The remaining notes are on the crystal's structure and ground state.", "r²SCAN can give a metal moments that are too large, or that the real one lacks, and can choose the wrong order."], "structure": {"cell": {"a": 3.858, "c": 11.705}, "sites": [["V", "2g", 0, 0, 0.3274], ["Pd", "1c", 0.5, 0.5, 0], ["Pd", "2e", 0, 0.5, 0.5], ["Pd", "2h", 0.5, 0.5, 0.3353], ["Pd", "4i", 0, 0.5, 0.1703], ["Zn", "1a", 0, 0, 0]], "relaxed_in": "r²SCAN", "starting_structure": "a calculated one from the Alexandria database"}, "values": {"anisotropy_constant_MJ_per_m3": -0.044, "anisotropy_energy_meV_per_magnetic_atom": -0.024, "easy_plane_at_right_angles_to": "c", "direction_is_clear_of_the_k_point_error": false, "orbital_moments_μB": {"spins along c": {"V": 0.007}, "spins along a": {"V": 0.011}}}, "ground_state": {"method": "r²SCAN", "program": "dft", "energy_above_hull_meV_per_atom": 2, "magnetic_order": "antiferromagnetic"}, "notes_on_the_results": {"notes": ["In the calculated order, spins are opposed in all of the V–V pairs at 3.86 Å and in all at 4.04 Å. The real crystal's pattern can be another.", "Spin–orbit coupling is added to the collinear state by second variation. In r²SCAN the spin moments within atomic spheres are V ±1.61 μB.", "The spins come out lying in the plane at right angles to c. Along c they cost 0.0237 meV per magnetic atom more, so K = −0.044 MJ/m³, to within about 0.026 from the k-points and how they are summed. K is too near its error, so which direction is easier isn't settled.", "In meV per magnetic atom, the energy along a less that along c is made of −0.0256 from spin–orbit coupling in second variation with smearing, −0.0011 from removing the smearing and +0.0030 from the dipolar fields between the atoms (without a sample's shape). Half the change in each element's spin–orbit energy is V −0.0036, Pd −0.0266, Zn −0.0026. That splits what two elements cause together equally between them, and would add up to the first part if second order were exact.", "Orbital moments are means over a site's atoms, projected on orthogonalised (Löwdin) atomic orbitals, in second variation, and positive where parallel to the atom's spin.", "The dipolar part is summed over the spin density of the run without spin–orbit coupling. It leaves out each atom's field on itself, taking an atom to be all the points that lie nearest to it. With touching spheres as the atoms, it would be +0.0034 meV per magnetic atom, in place of +0.0030.", "In its projected form, r²SCAN sees the spin density only along the direction that is being tested, so a tilt of the spins away from that direction has no exchange field.", "The finest k-mesh has 1,024 points. The directions' energies are summed on it by tetrahedra, which have no smearing but converge more slowly with the k-mesh. The density, the spin and orbital moments and the elements' shares have a Gaussian smearing of 0.1 eV. The PAW data and the cutoff, of 429 eV, are the defaults of the DFT code."]}, "run_times": {"this_property": ["r²SCAN single point (24 atoms, 128 k-points, spin-polarised): 35 s on 8 vCPUs (Intel Xeon).", "NumPy and SciPy, dipolar sum over the spin density: 9 s on 8 vCPUs (Intel Xeon).", "r²SCAN single point with force-theorem magnetic anisotropy, continued from the converged state, 2 runs (24 atoms, 128 k-points, spin-polarised): 1.8 min and 4.8 min (1,024-point k-mesh for the non-self-consistent bands) on 8 vCPUs (Intel Xeon).", "Together these used 59 vCPU-minutes."]}}